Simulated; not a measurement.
{"formula": "InSnSb", "space_group": "Cm", "property": "plasma frequency and Fermi velocity", "method": {"name": "r²SCAN+rVV10", "program": "The DFT code and BoltzTraP2 26.3.1", "known_error": "In our tests on 28 metals, its plasma frequencies missed the measured ones by 13% in the median and were mostly too high, most of all in the magnets Fe and FeSn, at 1.7 and 2.6 times the measured."}, "notes": ["BoltzTraP2 interpolated the bands from 2625 irreducible k-points. The sums over the Fermi surface are at 300 K, without spin–orbit coupling. The plasma frequency is Drude's, unscreened. All electrons are taken to have one mean free path λ, which isn't calculated. Correlations that make electrons heavier are left out."], "structure": {"cell": {"a": 6.668, "b": 5.902, "c": 8.603, "beta": 104.01}, "sites": [["In", "2a", 0, 0, 0], ["In", "2a", 0.0835, 0, 0.5999], ["Sn", "2a", 0.3408, 0, 0.3398], ["Sn", "2a", 0.4362, 0, 0.9349], ["Sb", "2a", 0.6546, 0, 0.6736], ["Sb", "2a", 0.763, 0, 0.2632]], "relaxed_in": "r²SCAN+rVV10", "starting_structure": "a calculated one from the Alexandria database"}, "values": {"plasma_frequency_eV": 6.33, "rms_fermi_velocity_1e5_m_per_s": 10.7, "resistivity_times_mean_free_path_1e-16_ohm_m2": 13.7, "lowest_plasma_frequency_eV": 4.51, "highest_plasma_frequency_eV": 7.7, "resistivity_times_mean_free_path_along_best_axis_1e-16_ohm_m2": 9.64, "resistivity_times_mean_free_path_along_worst_axis_1e-16_ohm_m2": 24.1}, "ground_state": {"method": "r²SCAN+rVV10", "program": "dft", "energy_above_hull_meV_per_atom": 137, "magnetic_order": "none"}, "notes_on_the_results": {"notes": ["The plasma frequency is 7.70 eV along b, 6.37 at 7° from [101] and 4.51 at 8° from [10−1], with a root mean square of 6.33. On their own k-mesh, these sums have 0.37 states per eV and atom at the Fermi level.", "The resistivity times λ is 9.64 × 10⁻¹⁶ Ω m² along b, 13.6 at 7° from [101] and 24.1 at 8° from [10−1], with a harmonic mean of 13.7."]}, "run_times": {"this_property": ["r²SCAN+rVV10 single point with band energies, 7 runs (6 atoms, 288 k-points): from 9 s (bands at 368 k-points) to 52 s (bands at 2,625 k-points) on 16 vCPUs, summing to 2.7 min.", "BoltzTraP2, band interpolation and Boltzmann transport, 4 runs (6 atoms, 5 bands): from 12 s (368 irreducible k-points) to 35 s (2,625 irreducible k-points) on 4 vCPUs (Intel Xeon), summing to 74 s.", "Together these used 48 vCPU-minutes."]}}